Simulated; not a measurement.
{"formula": "Sc3ZrIr4", "space_group": "R-3m", "property": "magnetic ground state among collinear orders", "method": {"name": "r²SCAN", "program": "dft", "known_error": "On metals with no moment on V to Ni or in an f shell in our tests, it told rightly whether a magnet has a net moment or is an antiferromagnet in 4 of 7, gave moments to 7 of 18 that have no magnetic order, and made weak magnets' moments several times too large. Its competing phases and elements may have used any of our builds. Put on one zero, their energies agreed within 0.13 meV per atom in nine of ten, but about one magnetic run in fifty ended in another state."}, "notes": ["The moments are spins alone, and a site's is that within a sphere whose radius is about 0.4 of its atom's shortest bond.", "A label such as Sc1 counts that element's sites, in the structure's order.", "The values with spin–orbit coupling rest on a further run, with no atom moved and the spins started along c. All the others leave it out.", "The polarisation is averaged over about 0.1 eV."], "caution": "Some of these results are doubtful; see the notes after them.", "structure": {"cell": {"a": 4.583, "c": 22.445}, "sites": [["Sc", "3a", 0, 0, 0], ["Sc", "6c", 0, 0, 0.252], ["Zr", "3b", 0, 0, 0.5], ["Ir", "6c", 0, 0, 0.1259], ["Ir", "6c", 0, 0, 0.3759]], "relaxed_in": "r²SCAN", "starting_structure": "a calculated one from the Alexandria database"}, "values": {"magnetic_order": "ferromagnetic", "kind_of_order_is_decided_in_this_method": false, "net_moment_μB_per_formula_unit": 0.87, "magnetisation_T": 0.074, "site_moments_μB": {"Sc1": -0.03, "Ir1": 0.29, "Ir2": 0.28}, "spin_polarisation_at_fermi_level_percent": 39, "with_spin_orbit": {"sizes_of_spin_moments_μB": {"Ir": 0.23}, "net_spin_moment_μB_per_formula_unit": 0.7}, "without_it_on_the_same_k_points": {"sizes_of_spin_moments_μB": {"Ir": 0.26}, "net_spin_moment_μB_per_formula_unit": 0.81}, "list_of_orders": [{"order": "parallel spins", "energy_meV_per_magnetic_atom": 0}, {"order": "no moments", "energy_meV_per_magnetic_atom": 2.4}]}, "ground_state": {"method": "r²SCAN", "program": "dft", "energy_above_hull_meV_per_atom": 27}, "notes_on_the_results": {"notes": ["By their coarse meshes of k-points, the list's energies can be several meV off.", "The magnetic order is undecided, since the lowest states are too close to rank with confidence. One of them has no moments, and the values are for another. DFT often gives a metal weak moments that the real one lacks, so this one's may not be real.", "This is the lowest state found from seven collinear starts. The list's distances and energies, per Ir, are from rougher runs with fewer k-points, on the structure relaxed from parallel spins. With the full k-points, and relaxed only where that promised a gain, the best other state lies 0.2 meV per Ir higher."]}}